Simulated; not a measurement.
{"formula": "Ba5(BO3)3F", "space_group": "Pnma", "property": "an insulator's quasiparticle gap, as photoemission measures it", "method": {"name": "G₀W₀, starting from the crystal as relaxed in r²SCAN", "program": "dft", "settings": {"start": "r²SCAN"}, "as_run": ["G₀W₀ from r²SCAN, by the DFT code, on the structure that r²SCAN relaxed in the DFT code, with the screening's full dependence on frequency and without spin–orbit coupling or phonons."], "by_quantity": ["band gap, least direct gap: G₀W₀ from r²SCAN"], "in_general": "One step of many-body perturbation theory corrects a starting functional's band edges for screened exchange and correlation. Excitons, phonons and spin–orbit coupling, which usually lower absorption edges, are left out. Started from r²SCAN it averaged 0.1 eV above 24 simple solids' measured gaps, and started from HSE06 0.3, scattering by 0.2. From r²SCAN, shallow filled d levels left gaps too narrow, by 1.4 eV in CuCl and 0.5 in ZnO, probably partly because our basis is incomplete. The DFT code calculates the quasiparticle levels. Our own scripts extrapolate them in plane waves and k-points, interpolate the corrections onto the crystal's denser bands, and for heavy atoms may estimate spin–orbit coupling from its effect in r²SCAN."}, "notes": ["G₀W₀ from r²SCAN, by the DFT code, on the structure that r²SCAN relaxed in the DFT code, with the screening's full dependence on frequency and without spin–orbit coupling or phonons."], "caution": "Some of these results are doubtful; see the notes after them.", "structure": {"cell": {"a": 7.634, "b": 14.835, "c": 10.304}, "sites": [["Ba", "4c", 0.2125, 0.25, 0.021], ["Ba", "8d", 0.0258, 0.6103, 0.2525], ["Ba", "8d", 0.2463, 0.1194, 0.3739], ["B", "4c", 0.2212, 0.25, 0.6145], ["B", "8d", 0.1986, 0.0403, 0.0602], ["O", "4c", 0.067, 0.25, 0.5452], ["O", "4c", 0.2194, 0.25, 0.7493], ["O", "4c", 0.3801, 0.25, 0.5507], ["O", "8d", 0.0919, 0.0892, 0.1429], ["O", "8d", 0.2211, 0.0374, 0.6048], ["O", "8d", 0.2252, 0.0681, 0.9332], ["F", "4c", 0.3958, 0.25, 0.2356]], "relaxed_in": "r²SCAN", "starting_structure": "a measured one from the Crystallography Open Database"}, "values": {"band_gap_by_G₀W₀_from_r²SCAN_in_eV": 6.62, "least_direct_gap_by_G₀W₀_from_r²SCAN_in_eV": 6.62, "excess_of_the_least_direct_gap_over_the_band_gap_by_G₀W₀_from_r²SCAN_in_eV": 0}, "notes_on_the_results": {"notes": ["Band gap by G₀W₀: 6.62 eV, direct, at Γ. Other k-points, in another valley or along a flat band, lie so near an edge in energy that whether the gap is direct is too close to tell. Taken at face value, the valence band is 0.04 eV lower at the zone-boundary point k = (0.5, 0, 0) than at Γ. Here k is in the reciprocal axes of the conventional cell.", "In r²SCAN, G₀W₀'s two edge states lie 4.63 eV apart. With bare exact exchange in place of r²SCAN's exchange and correlation they would lie 13.8 eV apart, so screening takes back 7.1 eV. The quasiparticles' weights Z are 0.78 at the top and 0.86 at the bottom.", "Convergence: 4 k-points, with the screening and the empty bands cut off at 100 eV, give an unconverged 5.98 eV. Extrapolating the mesh, from 2 and 4 points, changes that by −0.01 eV. Extrapolating the basis, by runs with harder PAW files and cutoffs of up to 260 eV on a coarser mesh, and by a remainder that is fitted to higher cutoffs in small cells, changes it by +0.65 eV. The numerical error is about ±0.11 eV, mostly from the basis.", "Spin–orbit coupling changes r²SCAN's gap by under 0.02 eV."], "on_the_method": {"caveats": ["The numerical error is about ±0.11 eV, mostly from the basis."], "uncertainty_of_the_calculation": {"band gap": "0.11 eV"}}}, "run_times": {"this_calculation": ["G₀W₀@r²SCAN quasiparticle energies with their ground state, 3 runs (72 atoms): from 35 s (1 k-point, 2,890 bands, 100 eV screening cutoff) to 79 s (1 k-point, 3,091 bands, 105 eV screening cutoff) on 16 vCPUs (AMD EPYC), summing to 3.0 min.", "G₀W₀@r²SCAN quasiparticle energies with their ground state, 3 runs (72 atoms): from 2.5 min (4 k-points, 2,890 bands, 100 eV screening cutoff) to 11 min (1 k-point, 11,349 bands, 260 eV screening cutoff) on 60 vCPUs, summing to 17 min.", "r²SCAN+SOC single point with band energies (72 atoms, 12 k-points, with a search for the band edges over many further k-points): 2.0 min on 16 vCPUs (AMD EPYC).", "Together these used 19 vCPU-hours."]}}